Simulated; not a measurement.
{"material": "amorphous Zn₆₃Sn₂₉Al₈ oxide", "family": "amorphous oxide semiconductors", "design": {"base": "Zn", "second": "Sn", "second_percent": 29, "third": "Al", "third_percent": 8, "fourth": null, "fourth_percent": 0}, "nominal_atomic_percent": {"Al": 3.43, "O": 57.08, "Sn": 12.45, "Zn": 27.04}, "method": "The learned potential PET-MAD-S 1.6 cooled 6 melts of about 99 atoms (starting temperature 2900 to 3700 K) at 65 to 80 K/ps, with its pressure corrected to DFT's, to 45% of their starting temperature, and then to 300 K in a few ps. r²SCAN+rVV10 then relaxed each glass's atoms and volume at 0 K. Springs kept the hot anions from pairing. So fast a quench leaves more disorder than a real glass has, and the composition may really crystallise or unmix. VASP then calculated the cells in r²SCAN+rVV10 at one k-point, without spin. A cell counts as relaxed if no force is over 0.15 eV/Å. A learned potential proposes how the ions follow a strain or a field, and directions in which it slides are pinned. That can leave one cell's modulus a fifth too high. The moduli are Voigt's averages, an upper bound. Neighbours are counted within 1.32 times the cation's usual distance to its three nearest anions, and their means are over the cations. The mean bond length averages each kind of bond's median. The formation energy is from the elements' crystals and molecules, whose runs had their own cutoff and k-meshes, with no correction. The electrons' responses are plain r²SCAN's. ε∞ is from our DFT code, by perturbation theory on a 3×3×3 mesh, with the cells as VASP had relaxed them. The ions' part of κ is VASP's, with Born charges from a finite field at one k-point. The spectrum is VASP's, of independent electrons on a 3×3×3 mesh, with the empty bands raised by HSE06's shift. Tauc's line is fitted where α is 30,000 to 200,000 per cm, and no gap is given where it ends well below the cells' lowest transitions. The index is at 633 nm, from our DFT code's ε∞, with that spectrum's dispersion.", "check_against_measurements": {"summary": "Against measurements on dense films and bulk glasses of oxides and oxynitrides, this method's mean error, and its root-mean-square error in a change, were: density 1% low and 5% (45 cases); Young's modulus 18% low and 21% (29 cases); index 1% high and 3% (34 cases); dielectric constant κ 3% low and 37% (76 cases); Tauc gap 13% low and 23% (31 cases, and 1 with no value). Over amorphous materials of all sorts, they were 1% high and 2% for 50 bond lengths, and 1% high and 13% for 53 coordination numbers. No formation energy or thermal conductivity was compared. Those cases had ε∞ from VASP's finite field at one k-point, so the index and κ with our DFT code's ε∞ haven't been compared with measurements.", "properties": {"density": {"bar": "met", "least_change_taken_as_resolved": "12%"}, "Young's modulus": {"bar": "missed, with an error in a change of 21% (23% among films), against a bar of 11% and 64% for predicting no change", "least_change_taken_as_resolved": "26%"}, "refractive index": {"bar": "missed, with an error in a change of 4.1% among films, against a bar of 3.5% and 19% for predicting no change", "least_change_taken_as_resolved": "7%"}, "dielectric constant κ": {"bar": "missed, with an error in a change of 37% (45% among films), against a bar of 15% and 90% for predicting no change", "least_change_taken_as_resolved": "57%"}, "mean bond length": {"bar": "missed, with an error in a change of 2.7% among films, against a bar of 2% and 22% for predicting no change", "least_change_taken_as_resolved": "4%"}, "mean coordination number": {"bar": "missed, with an error in a change of 13% (15% among films), against a bar of 10% and 69% for predicting no change", "least_change_taken_as_resolved": "17%"}}}, "density_g_per_cm3": {"mean": 5.814, "standard_error": 0.066, "cells": 6}, "youngs_modulus_gpa": {"mean": 108.092, "standard_error": 2.259, "cells": 6}, "refractive_index": {"mean": 2.069, "standard_error": 0.005, "cells": 4}, "static_dielectric_constant": {"mean": 13.731, "standard_error": 0.414, "cells": 4}, "mean_coordination": {"mean": 4.788, "standard_error": 0.049, "cells": 6}, "mean_bond_length_angstrom": {"mean": 2.007, "standard_error": 0.005, "cells": 6}, "formation_energy_ev_per_atom": {"mean": -1.772, "standard_error": 0.014, "cells": 6}, "reuss_lower_bound_on_youngs_modulus_gpa": 98.565, "neighbours": {"Al": {"O": {"number": 4.2, "median_distance_angstrom": 1.774}}, "O": {"Al": {"number": 0.248, "median_distance_angstrom": 1.774}, "Sn": {"number": 1.233, "median_distance_angstrom": 2.056}, "Zn": {"number": 2.121, "median_distance_angstrom": 2.005}}, "Sn": {"O": {"number": 5.649, "median_distance_angstrom": 2.056}}, "Zn": {"O": {"number": 4.466, "median_distance_angstrom": 2.005}}}, "notes_on_the_results": {"remarks": ["HSE06's highest filled and lowest empty levels at Γ, which may be a defect's, lie 2.72, 2.54, 2.60, 2.63 eV apart in the cells. It puts the six levels on each side of the gap 1.23 eV further apart, on average, than r²SCAN does.", "No Tauc gap is given, since the fitted line ends below the cells' lowest transitions.", "The cells' own indices are 2.058, 2.073, 2.064, 2.082, and those cells' mean density is 5.799 g/cm³."]}, "run_times": ["r²SCAN response to a field in our DFT code, 4 runs (98 to 100 atoms): 25 to 27 s each on one H100."]}